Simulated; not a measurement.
{"formula": "PbAuO2", "space_group": "P-1", "property": "Bader charges", "method": {"name": "r²SCAN, with Bader's analysis of the density", "program": "our DFT code", "known_error": "In our tests on over 100 crystals, our DFT code's and VASP's mean charges of an element differed by 0.01 e in the median, and by about 0.3 e at most, in perchlorates, where our DFT code's match a calculation with all the electrons."}, "notes": ["Sites are numbered by element in the order of the structure's list, and are given only where an element's atoms differ by 0.05 e or more.", "A Bader charge is not an oxidation state: in a salt it's usually smaller, and in an alloy it also counts how the atoms share the space.", "Our own script averages the atoms' charges, and gives any maximum of the density on a bond between two like atoms of a non-metal or metalloid to those atoms.", "The values leave out spin–orbit coupling."], "caution": "The crystal's structure or ground state is in some doubt; see the notes after the results.", "structure": {"cell": {"a": 3.655, "b": 5.569, "c": 6.856, "alpha": 88.29, "beta": 83.51, "gamma": 89.28}, "sites": [["Pb", "2i", 0.3083, 0.4983, 0.2597], ["Au", "1a", 0, 0, 0], ["Au", "1b", 0, 0, 0.5], ["O", "2i", 0.1261, 0.8268, 0.747], ["O", "2i", 0.2182, 0.3136, 0.5632]], "relaxed_in": "r²SCAN", "starting_structure": "a calculated one from the Materials Project"}, "values": {"mean_charges_e": {"Pb": 1.33, "Au": 0.74, "O": -1.04}, "charges_of_unlike_sites_e": {"Au1": 0.36, "Au2": 1.13, "O1": -0.99, "O2": -1.08}, "mean_basin_volumes_Å3": {"Pb": 22.7, "Au": 22.3, "O": 12.2}}, "ground_state": {"method": "r²SCAN", "program": "our DFT code", "energy_above_hull_meV_per_atom": 51, "magnetic_order": "none"}, "notes_on_the_results": {"notes": ["The remaining notes are on the crystal's structure and ground state.", "Learned potentials relaxed some other structures of this formula and put them higher, and DFT didn't calculate them, so one may still be lower.", "In our tests on compounds of Rh, Ir, Pd, Pt or Au with oxygen or a halogen, so narrow a gap in r²SCAN was typically 45 to 65% narrower than HSE06's, which may itself be too wide."]}, "run_times": {"this_property": ["Our DFT code, r²SCAN single point with Bader charges (8 atoms, 300 k-points): 7 s on 16 vCPUs (AMD EPYC)."]}}